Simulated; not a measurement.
{"formula": "Zr2ZnAl", "space_group": "P4/mmm", "property": "electric field gradients and quadrupole couplings", "method": {"name": "r²SCAN", "program": "dft", "known_error": "In our tests on 74 crystals, 83 quadrupole couplings of various elements lay typically 10% from the measured ones, and within 25% four times in five, though small ones can be far off."}, "notes": ["The gradients are for atoms at rest. Vzz is the tensor's principal value of largest size. A coupling is the size of eQVzz/h, for the isotope's tabulated quadrupole moment Q (Stone, IAEA, INDC(NDS)-0833, 2021)."], "caution": "Some of these results are doubtful; see the notes after them.", "values": {"sites": {"Zr": {"Vzz_1e21_V_per_m2": 3.0, "asymmetry": 0.07, "isotope": "91Zr", "quadrupole_coupling_size_MHz": 12.8, "highest_NQR_line_MHz": 3.83}, "Zn": {"Vzz_1e21_V_per_m2": -3.86, "asymmetry": 0.0, "isotope": "67Zn", "quadrupole_coupling_size_MHz": 11.4, "highest_NQR_line_MHz": 3.42}, "Al": {"Vzz_1e21_V_per_m2": -2.0, "asymmetry": 0.0, "Vzz_axis": "along c", "isotope": "27Al", "quadrupole_coupling_size_MHz": 7.11, "highest_NQR_line_MHz": 2.13}}}, "structure": {"cell": {"a": 4.331, "c": 4.012}, "sites": [["Zr", "2e", 0, 0.5, 0.5], ["Zn", "1a", 0, 0, 0], ["Al", "1c", 0.5, 0.5, 0]], "relaxed_in": "r²SCAN", "starting_structure": "a guess, made by putting other elements into a known structure and scaling its cell"}, "ground_state": {"method": "r²SCAN", "program": "dft", "energy_above_hull_meV_per_atom": 72, "magnetic_order": "none"}, "notes_on_the_results": {"notes": ["By Löwdin's projections, Al's p orbital along the axis of Vzz holds 0.88 electrons, and the two across it 0.91 each on average. These counts move charge from anions to cations, so they compare only between sites with like neighbours, and to about 0.03 electron. In our tests an imbalance of under 0.2 electron followed the gradient poorly.", "At Zr and Zn, a coarser mesh of k-points may change the gradient by up to a quarter, or by 0.04 × 10²¹ V/m² where it is small."]}, "run_times": {"this_property": ["r²SCAN single point with electric field gradients (4 atoms, 12,844 k-points): 13 s on 16 vCPUs (Intel Xeon).", "r²SCAN single point with electric field gradients (4 atoms, 5,120 k-points): 43 s on 4 vCPUs (Intel Xeon).", "r²SCAN single point (4 atoms, 2,662 k-points): 31 s on 4 vCPUs (Intel Xeon).", "Together these used 8.4 vCPU-minutes."]}}